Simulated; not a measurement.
{"formula": "CuInSeS", "space_group": "Cc", "property": "dielectric response", "method": {"name": "r²SCAN perturbation theory, at 0 K", "program": "dft", "known_error": "In our tests against measurements, in r²SCAN, electronic permittivities were typically 5% off (81 crystals)."}, "notes": ["The remaining notes are on the crystal's structure and ground state.", "r²SCAN puts Cu's and Ag's filled d levels too high, so such a compound's gap is typically 0.6 to 1.1 eV too narrow, and can close."], "caution": "Some of these results are doubtful; see the notes after them.", "structure": {"cell": {"a": 8.006, "b": 8.007, "c": 6.958, "beta": 125.06}, "sites": [["Cu", "4a", 0, 0.1088, 0], ["In", "4a", 0.0193, 0.3709, 0.4992], ["Se", "4a", 0.3713, 0.1419, 0.2489], ["S", "4a", 0.401, 0.3873, 0.7497]], "relaxed_in": "r²SCAN", "starting_structure": "a calculated one from the Open Quantum Materials Database"}, "values": {"static_permittivity": null, "electronic_permittivity": null, "ionic_permittivity": null, "refractive_index": null, "principal_refractive_indices": null, "birefringence": null, "reflectance_below_the_gap": null, "electronic_polarisability_Å3_per_formula_unit": null, "static_permittivity_tensor": null, "electronic_permittivity_tensor": null, "born_charges_e": null, "infrared_active_frequencies_cm-1": null, "permittivity_that_each_adds": null, "other_optical_frequencies_cm-1": null, "highest_polar_longitudinal_frequency_cm-1": null}, "ground_state": {"method": "r²SCAN", "program": "dft", "energy_above_hull_meV_per_atom": 2, "magnetic_order": "none"}, "notes_on_the_results": {"notes": ["The k-mesh may be coarse for the vibrations. It wasn't refined further, since a small error in their forces would change the static permittivity by under 4%.", "The numbers that follow are only as calculated, and are too unsure to count as results. In r²SCAN the least direct gap is only 0.25 eV, under our limit of 0.3 eV, below which the response to a field may not be converged.", "Electronic permittivity ε∞, with the ions held: 10.63 along b, and from 10.34 to 10.60 in the plane of a and c, with a mean of 10.52. Well below the gap and above the vibrations, the mean gives a refractive index of 3.244, and the birefringence is 0.044. The least direct gap is only 0.25 eV in r²SCAN, whose gaps are usually too narrow, so the electronic permittivity and the figures that follow from it may be too large. In our tests r²SCAN's ε∞ was 7% above measurement in GaAs, but 29% in Cu₂O, whose band edge has d states.", "Born charges in e, as means over directions: Cu +0.98, In +2.89, Se −1.78 (principal values −2.56, −1.55 and −1.24), S −2.09 (principal values −3.07, −1.84 and −1.35).", "Static permittivity, with the ions free and the cell held: 13.4 along b, and from 13.3 to 14.0 in the plane of a and c, with a mean of 13.6. Of the 3.04 that the ions add to the mean permittivity, 0.52 comes from the vibration at 203 cm⁻¹ (kinetic energy 64% Se and 31% In), 0.44 from that at 163 cm⁻¹ (62% Se and 34% Cu) and 0.34 from that at 301 cm⁻¹ (86% S and 12% In). The polar vibrations' mean frequency, weighted by what each adds and taken over inverse squares, is 197 cm⁻¹. That leaves out those under 80 cm⁻¹, which together add only 0.10.", "Optical vibrations at Γ, without the longitudinal shift, run from 63 to 303 cm⁻¹, and number 21. The lowest optical vibration's kinetic energy is 49% Cu, 27% In and 21% Se, and the highest one's 88% S and 10% In. With the field that a long polar wave brings, the highest frequency in any direction is 321 cm⁻¹, and that vibration's kinetic energy is 84% S and 16% In."]}, "run_times": {"this_property": ["r²SCAN DFPT Γ-point phonons, permittivity and Born charges with their ground state (8 atoms, 200 k-points, 847-point k-mesh for the density and further k-points of its own for the field's response): 2.6 min on 16 vCPUs (AMD EPYC)."]}}